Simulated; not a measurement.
{"material": "amorphous SiO₂/largely crystalline HfO₂ with an oxide layer of 75% Sc and 25% Be", "family": "dipole layers between amorphous silica and largely crystalline hafnia", "design": {"dopant": "Be", "codopant": "Sc", "share": 75}, "added_cations_1e14_per_cm2": {"Be": 1.81, "Sc": 5.44}, "method": "Learned potentials made this structure. NEP89 quenched the two films, and PET-MAD relaxed them, and then, with every mass set to 25 u, melted the middle of the stack at 5000 K, held it at 3200 K for 4.5 ps, cooled it to 1400 K in 9 ps and then to 100 K, and relaxed it. r²SCAN at 500 eV (PAW, Γ point, dipole correction) then relaxed it for up to 12 steps, towards 0.12 eV/Å. Atoms tagged 0 stayed where the potentials put them, and those tagged 2 moved as one body. The undoped stacks' and crystalline oxides' values were calculated beforehand in the DFT code, with the same PAW files. A threshold shift is the vacuum step of a blank, which is the same stack with a layer of HfO₂, less this stack's.", "check_against_measurements": "This method missed its check: for six elements, differences between mean shifts were 0.32 V off, where 0.25 was allowed and predicting no change gives 0.44. That supports a large change's direction, and not its size. The other quantities are unchecked. No measured shift was compared for Be. Measured with Sc alone, in other stacks: −0.05 V for a whole film of its oxide, with fixed charge taken out (Adachi et al., ECS Transactions 11(4), 157, 2007).", "limits": "There is no silicon channel, gate metal or fixed charge, and the layer was put at the interface by hand. The potentials have no explicit long-range electrostatics. PET-MAD's energies favour large dipoles more than r²SCAN's do, so it probably exaggerates differences between layers. The slab's free faces can set its gap. The melt's height is fixed by an assumed volume for each oxide, which the added thickness mostly repeats.", "note": "This is one small glass. Its step scatters from glass to glass by 0.6 to 1.2 V, depending on the layer, so only the mean of many is a prediction. A state's shares are as the DFT code divides it among the atoms, and another division would give other shares.", "zero_of_the_shifts": "The blank only adds HfO₂ to HfO₂, which should shift nothing, yet its vacuum step lies 0.26 ± 0.05 V from that of the stack with no layer, for an unknown cause. So the zero of these shifts is unsure by about that much, and those from the blank were mostly more negative than the measured ones. This layer's mean shift is negative from the blank and positive from the stack with no layer, so the calculation doesn't show which way it moves a threshold.", "threshold_shift_of_all_cells_V": {"mean": -0.103, "standard_error": 0.061, "cells": 128, "mean_from_the_stack_with_no_layer": 0.162}, "r2SCAN": {"vacuum_step_hafnia_less_silica_eV": -2.02, "slab_gap_eV": 3.884, "highest_filled_state_shares": {"Si": 0.02, "O": 0.94, "Hf": 0.0, "Sc": 0.02, "Be": 0.01}, "lowest_empty_state_shares": {"Si": 0.0, "O": 0.4, "Hf": 0.6, "Sc": 0.0, "Be": 0.0}, "threshold_shift_V": 0.647, "largest_force_left_eV_per_angstrom": 0.588, "dopants": {"Be": {"effective_coordination_number": 2.71, "oxygen_bond_angstrom": 1.528, "share_of_its_oxygens_on_Si": 0.67, "share_of_its_oxygens_on_Hf": 0.17}, "Sc": {"effective_coordination_number": 4.54, "oxygen_bond_angstrom": 2.058, "share_of_its_oxygens_on_Si": 0.7, "share_of_its_oxygens_on_Hf": 0.25}}, "Si_O_Si_bridges": 40, "oxygens_on_one_Si": 16, "O_O_bonds": 0}, "structure_from_the_learned_potentials": {"cell_angstrom": [10.5, 10.5, 28.0], "elements": "Si Si Si O Si O Si O O O O Si Si Si Si O O Si O Si Si O O Si O Si O O Si O O Si O Si O Si Si O Si Si Si O O O O O O O O Si O O O O Si O O O O O O O O O O O O O O O O O O Hf Hf O O O O O O O O O Hf O O O O O O O O Hf O O O Hf O Hf O O Hf O Hf Hf Hf O O O Hf O O Hf Hf O O Hf O O Hf Hf O O O Hf Hf O O Hf Hf O Hf O O O O Hf Hf O O Hf O O O O Sc O Sc O O Be O O Sc Sc O O Sc Sc O O Be", "tags": "1011110001110111010111011010011010000100011100000101010010010000010101112111121121112221222121112212112211222222221122221121211112112121121212211111111111111111111", "positions_angstrom": [[4.399, 6.426, 13.541], [4.583, 10.281, 5.954], [4.632, 6.079, 10.358], [1.003, 8.298, 9.511], [4.762, 9.474, 14.424], [8.174, 3.929, 9.954], [7.96, 3.932, 8.339], [3.571, 0.845, 5.196], [2.392, 4.998, 7.458], [0.934, 10.351, 10.891], [5.631, 6.962, 9.454], [6.898, 4.526, 14.059], [2.43, 1.911, 5.712], [1.838, 1.172, 10.985], [4.498, 3.194, 10.194], [2.991, 0.909, 9.768], [4.439, 0.126, 7.556], [0.595, 3.598, 12.116], [9.932, 1.533, 7.212], [8.113, 3.485, 11.523], [7.864, 0.424, 10.94], [4.457, 6.336, 11.915], [4.771, 2.489, 8.734], [1.668, 8.891, 10.888], [5.268, 4.609, 10.196], [3.667, 1.329, 8.358], [3.046, 6.139, 9.715], [2.744, 3.464, 5.284], [8.448, 7.494, 6.51], [9.672, 6.876, 13.638], [3.436, 10.135, 15.026], [3.612, 7.319, 6.241], [1.23, 5.012, 11.655], [7.721, 10.218, 5.772], [0.664, 5.128, 5.592], [2.115, 6.365, 8.289], [6.062, 6.389, 7.979], [8.571, 9.836, 11.892], [2.249, 4.91, 5.833], [8.604, 1.15, 8.066], [9.87, 1.815, 5.608], [2.957, 3.576, 10.352], [5.915, 9.16, 15.535], [9.192, 7.188, 10.36], [9.361, 3.34, 5.271], [0.924, 1.578, 5.143], [7.606, 2.42, 7.881], [9.434, 7.773, 7.788], [8.337, 8.736, 5.47], [10.202, 7.349, 9.15], [4.711, 6.505, 7.119], [4.978, 2.221, 11.395], [7.852, 10.403, 7.385], [6.374, 10.423, 10.537], [9.651, 4.77, 6.014], [9.295, 4.494, 7.587], [0.612, 6.04, 8.779], [6.132, 10.405, 5.427], [3.072, 6.178, 5.184], [7.058, 4.361, 12.42], [4.128, 8.732, 5.654], [7.008, 7.414, 7.204], [8.808, 6.131, 5.68], [6.715, 4.896, 7.969], [2.352, 7.602, 7.25], [4.426, 8.014, 13.788], [8.712, 0.802, 5.029], [2.793, 0.961, 12.277], [2.51, 1.845, 7.34], [8.804, 0.763, 9.61], [7.752, 1.906, 11.689], [9.507, 3.819, 12.249], [8.645, 1.726, 22.898], [3.19, 6.825, 18.853], [8.556, 10.414, 18.899], [4.591, 3.585, 17.294], [2.101, 1.848, 18.746], [8.614, 3.477, 20.944], [1.117, 1.586, 15.715], [5.615, 5.591, 14.232], [0.96, 8.712, 22.971], [1.661, 7.183, 17.664], [6.969, 6.912, 17.265], [2.067, 4.028, 16.964], [4.769, 5.214, 21.428], [8.648, 8.718, 22.907], [8.612, 10.465, 20.952], [1.95, 5.186, 19.15], [5.889, 3.468, 21.131], [3.399, 1.719, 22.91], [8.617, 6.976, 20.942], [4.547, 5.217, 19.28], [0.644, 6.97, 21.142], [3.12, 3.592, 18.725], [3.631, 2.597, 14.518], [9.74, 5.27, 19.215], [3.4, 8.709, 22.898], [7.358, 6.967, 22.524], [1.726, 10.002, 17.905], [10.025, 5.222, 21.429], [9.999, 3.412, 17.451], [4.881, 0.096, 17.47], [7.353, 3.472, 22.524], [3.365, 6.948, 20.95], [8.401, 7.004, 18.779], [3.35, 0.117, 18.817], [10.025, 8.717, 21.441], [3.359, 10.471, 20.953], [3.36, 3.458, 20.944], [3.398, 5.205, 22.904], [10.025, 1.72, 21.436], [0.958, 1.72, 22.966], [0.955, 5.22, 22.962], [7.356, 10.469, 22.532], [5.661, 8.528, 17.364], [9.664, 6.984, 17.231], [0.637, 3.47, 21.145], [2.109, 10.466, 22.541], [6.209, 8.715, 22.956], [0.638, 10.467, 21.158], [8.499, 3.474, 18.799], [5.921, 5.224, 17.679], [6.204, 5.218, 22.953], [4.47, 6.837, 17.286], [8.645, 5.226, 22.895], [0.534, 5.316, 17.495], [5.744, 1.964, 17.545], [7.294, 1.522, 18.699], [4.587, 1.875, 19.26], [2.108, 6.962, 22.535], [0.39, 8.682, 17.073], [9.743, 8.687, 19.289], [4.768, 1.719, 21.434], [7.18, 8.943, 18.672], [6.206, 1.725, 22.957], [7.092, 3.56, 17.306], [4.219, 8.695, 19.178], [4.776, 8.713, 21.431], [0.511, 1.575, 17.495], [5.884, 10.469, 21.147], [9.751, 1.671, 19.336], [2.109, 3.466, 22.533], [5.89, 6.964, 21.133], [0.464, 5.443, 15.345], [1.002, 8.125, 12.177], [0.791, 2.384, 11.024], [9.402, 8.085, 12.073], [7.263, 5.237, 19.157], [2.326, 1.091, 14.272], [9.674, 10.466, 17.224], [3.27, 8.949, 10.913], [2.247, 4.87, 10.58], [8.152, 5.053, 14.876], [1.21, 3.099, 13.52], [2.21, 4.078, 14.921], [1.137, 7.101, 13.988], [6.41, 3.059, 14.574], [5.283, 0.026, 13.26], [5.192, 2.103, 13.395], [4.578, 10.459, 11.26], [0.869, 8.569, 15.241], [2.965, 5.866, 14.101], [9.48, 5.717, 14.645]]}, "structure_after_r2SCAN": {"cell_angstrom": [10.5, 10.5, 28.0], "elements": "Si Si Si O Si O Si O O O O Si Si Si Si O O Si O Si Si O O Si O Si O O Si O O Si O Si O Si Si O Si Si Si O O O O O O O O Si O O O O Si O O O O O O O O O O O O O O O O O O Hf Hf O O O O O O O O O Hf O O O O O O O O Hf O O O Hf O Hf O O Hf O Hf Hf Hf O O O Hf O O Hf Hf O O Hf O O Hf Hf O O O Hf Hf O O Hf Hf O Hf O O O O Hf Hf O O Hf O O O O Sc O Sc O O Be O O Sc Sc O O Sc Sc O O Be", "tags": "1011110001110111010111011010011010000100011100000101010010010000010101112111121121112221222121112212112211222222221122221121211112112121121212211111111111111111111", "positions_angstrom": [[4.573, 6.69, 13.539], [4.583, 10.281, 5.954], [4.63, 6.154, 10.367], [1.051, 8.28, 9.46], [5.037, 9.78, 14.306], [8.116, 3.94, 9.981], [7.96, 3.932, 8.339], [3.571, 0.845, 5.196], [2.392, 4.998, 7.458], [0.903, 10.351, 10.77], [5.648, 6.989, 9.445], [7.035, 4.722, 14.152], [2.43, 1.911, 5.712], [1.767, 1.189, 10.963], [4.43, 3.259, 10.142], [2.961, 0.962, 9.767], [4.439, 0.126, 7.556], [0.561, 3.694, 12.057], [9.932, 1.533, 7.212], [8.082, 3.455, 11.528], [7.79, 0.441, 10.882], [4.571, 6.496, 11.92], [4.771, 2.489, 8.734], [1.731, 8.932, 10.796], [5.222, 4.661, 10.235], [3.667, 1.329, 8.358], [3.046, 6.188, 9.72], [2.744, 3.464, 5.284], [8.448, 7.494, 6.51], [9.786, 7.361, 13.739], [3.705, 10.343, 14.992], [3.612, 7.319, 6.241], [1.084, 5.089, 11.457], [7.721, 10.218, 5.772], [0.664, 5.128, 5.592], [2.115, 6.365, 8.289], [6.062, 6.389, 7.979], [8.486, 9.91, 11.883], [2.249, 4.91, 5.833], [8.604, 1.15, 8.066], [9.87, 1.815, 5.608], [2.89, 3.63, 10.253], [6.292, 9.788, 15.326], [9.248, 7.263, 10.386], [9.361, 3.34, 5.271], [0.924, 1.578, 5.143], [7.606, 2.42, 7.881], [9.434, 7.773, 7.788], [8.337, 8.736, 5.47], [10.22, 7.351, 9.14], [4.711, 6.505, 7.119], [4.903, 2.289, 11.343], [7.852, 10.403, 7.385], [6.327, 10.477, 10.401], [9.651, 4.77, 6.014], [9.295, 4.494, 7.587], [0.61, 6.028, 8.771], [6.132, 10.405, 5.427], [3.072, 6.178, 5.184], [6.944, 4.129, 12.576], [4.128, 8.732, 5.654], [7.008, 7.414, 7.204], [8.808, 6.131, 5.68], [6.715, 4.896, 7.969], [2.352, 7.602, 7.25], [4.816, 8.267, 13.745], [8.712, 0.802, 5.029], [2.696, 0.961, 12.261], [2.51, 1.845, 7.34], [8.796, 0.812, 9.622], [7.628, 1.901, 11.699], [9.452, 3.792, 12.269], [8.965, 2.694, 22.709], [3.496, 7.784, 18.646], [8.926, 11.404, 18.675], [4.846, 4.538, 17.054], [2.409, 2.681, 18.73], [8.934, 4.445, 20.755], [1.722, 2.345, 15.683], [5.802, 5.826, 14.231], [1.28, 9.68, 22.782], [2.0, 8.003, 17.37], [7.29, 7.844, 17.124], [2.171, 4.537, 16.952], [5.089, 6.183, 21.239], [8.968, 9.687, 22.718], [8.932, 11.434, 20.763], [2.32, 6.095, 18.911], [6.209, 4.436, 20.942], [3.719, 2.687, 22.721], [8.938, 7.945, 20.753], [4.845, 6.173, 19.111], [0.964, 7.939, 20.953], [3.485, 4.43, 18.59], [3.915, 2.875, 14.213], [10.072, 6.188, 19.053], [3.72, 9.678, 22.709], [7.678, 7.936, 22.335], [2.222, 10.738, 17.766], [10.345, 6.191, 21.24], [10.159, 4.337, 17.25], [5.269, 1.056, 17.198], [7.673, 4.44, 22.335], [3.686, 7.916, 20.761], [8.737, 7.96, 18.59], [3.768, 1.058, 18.627], [10.345, 9.686, 21.252], [3.679, 11.44, 20.764], [3.68, 4.427, 20.755], [3.718, 6.174, 22.715], [10.345, 2.688, 21.247], [1.278, 2.689, 22.777], [1.275, 6.188, 22.773], [7.676, 11.438, 22.343], [6.002, 9.494, 17.224], [10.012, 7.878, 17.071], [0.957, 4.438, 20.956], [2.43, 11.434, 22.352], [6.529, 9.684, 22.767], [0.958, 11.436, 20.969], [8.722, 4.4, 18.622], [6.201, 6.21, 17.545], [6.524, 6.187, 22.764], [4.788, 7.804, 17.122], [8.965, 6.195, 22.706], [0.841, 6.179, 17.382], [6.117, 2.967, 16.988], [7.665, 2.461, 18.232], [4.926, 2.83, 19.057], [2.428, 7.93, 22.346], [0.761, 9.611, 16.928], [10.102, 9.64, 19.086], [5.088, 2.688, 21.245], [7.575, 9.912, 18.452], [6.526, 2.693, 22.768], [7.364, 4.622, 17.108], [4.629, 9.642, 19.023], [5.096, 9.682, 21.242], [0.893, 2.692, 17.387], [6.204, 11.437, 20.958], [10.068, 2.656, 19.17], [2.429, 4.434, 22.344], [6.21, 7.932, 20.944], [0.656, 5.97, 15.282], [1.13, 8.212, 12.132], [0.736, 2.408, 11.039], [9.512, 8.282, 12.033], [7.577, 6.197, 19.014], [2.591, 1.31, 14.235], [10.155, 11.466, 17.084], [3.326, 9.019, 10.813], [2.181, 4.919, 10.486], [8.396, 5.296, 14.64], [1.311, 3.377, 13.448], [2.391, 4.282, 14.844], [1.268, 7.638, 14.095], [6.542, 3.321, 14.945], [5.386, 0.321, 13.087], [5.55, 2.375, 13.215], [4.555, 10.59, 11.188], [1.055, 9.392, 15.038], [3.135, 6.228, 14.136], [9.669, 6.108, 14.601]]}, "run_times": ["melt and quench of 2 cells with the learned potential PET-MAD, 64 runs (163 atoms): 2,626 to 5,977 s each on 4 vCPUs (AMD EPYC, Intel Xeon).", "r²SCAN relaxation, 128 runs (163 atoms): 97 to 1,027 s each on 16 vCPUs (AMD EPYC, Intel Xeon).", "HSE06 single point, 4 runs (163 atoms): 608 to 987 s each on 16 vCPUs (AMD EPYC, Intel Xeon)."]}